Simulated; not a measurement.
{"material": "amorphous Zn₄₁In₂₉Si₂₃Sn₇ oxide", "family": "amorphous oxide semiconductors", "design": {"base": "Zn", "second": "Si", "second_percent": 23, "third": "In", "third_percent": 29, "fourth": "Sn", "fourth_percent": 7}, "nominal_atomic_percent": {"In": 11.86, "O": 59.1, "Si": 9.41, "Sn": 2.86, "Zn": 16.77}, "method": "The learned potential PET-MAD-S 1.6 cooled 6 melts of about 101 atoms (starting temperature 3400 to 3900 K) at 75 to 86 K/ps, with its pressure corrected to DFT's, to 45% of their starting temperature, and then to 300 K in a few ps. r²SCAN+rVV10 then relaxed each glass's atoms and volume at 0 K. Springs kept the hot anions from pairing. So fast a quench leaves more disorder than a real glass has, and the composition may really crystallise or unmix. VASP then calculated the cells in r²SCAN+rVV10 at one k-point, without spin. A cell counts as relaxed if no force is over 0.15 eV/Å. A learned potential proposes how the ions follow a strain or a field, and directions in which it slides are pinned. That can leave one cell's modulus a fifth too high. The moduli are Voigt's averages, an upper bound. Neighbours are counted within 1.32 times the cation's usual distance to its three nearest anions, and their means are over the cations. The mean bond length averages each kind of bond's median. The formation energy is from the elements' crystals and molecules, whose runs had their own cutoff and k-meshes, with no correction. The electrons' responses are plain r²SCAN's. ε∞ is from our DFT code, by perturbation theory on a 3×3×3 mesh, with the cells as VASP had relaxed them. The ions' part of κ is VASP's, with Born charges from a finite field at one k-point. The spectrum is VASP's, of independent electrons on a 3×3×3 mesh, with the empty bands raised by HSE06's shift. Tauc's line is fitted where α is 30,000 to 200,000 per cm, and no gap is given where it ends well below the cells' lowest transitions. The index is at 633 nm, from our DFT code's ε∞, with that spectrum's dispersion.", "check_against_measurements": {"summary": "Against measurements on dense films and bulk glasses of oxides and oxynitrides, this method's mean error, and its root-mean-square error in a change, were: density 1% low and 5% (45 cases); Young's modulus 18% low and 21% (29 cases); index 1% high and 3% (34 cases); dielectric constant κ 3% low and 37% (76 cases); Tauc gap 13% low and 23% (31 cases, and 1 with no value). Over amorphous materials of all sorts, they were 1% high and 2% for 50 bond lengths, and 1% high and 13% for 53 coordination numbers. No formation energy or thermal conductivity was compared. Those cases had ε∞ from VASP's finite field at one k-point, so the index and κ with our DFT code's ε∞ haven't been compared with measurements.", "properties": {"density": {"bar": "met", "least_change_taken_as_resolved": "12%"}, "Young's modulus": {"bar": "missed, with an error in a change of 21% (23% among films), against a bar of 11% and 64% for predicting no change", "least_change_taken_as_resolved": "26%"}, "refractive index": {"bar": "missed, with an error in a change of 4.1% among films, against a bar of 3.5% and 19% for predicting no change", "least_change_taken_as_resolved": "7%"}, "dielectric constant κ": {"bar": "missed, with an error in a change of 37% (45% among films), against a bar of 15% and 90% for predicting no change", "least_change_taken_as_resolved": "57%"}, "mean bond length": {"bar": "missed, with an error in a change of 2.7% among films, against a bar of 2% and 22% for predicting no change", "least_change_taken_as_resolved": "4%"}, "mean coordination number": {"bar": "missed, with an error in a change of 13% (15% among films), against a bar of 10% and 69% for predicting no change", "least_change_taken_as_resolved": "17%"}}}, "density_g_per_cm3": {"mean": 5.286, "standard_error": 0.046, "cells": 6}, "youngs_modulus_gpa": {"mean": 95.311, "standard_error": 5.257, "cells": 6}, "refractive_index": {"mean": 1.938, "standard_error": 0.011, "cells": 4}, "static_dielectric_constant": {"mean": 11.664, "standard_error": 0.437, "cells": 4}, "mean_coordination": {"mean": 4.722, "standard_error": 0.037, "cells": 6}, "mean_bond_length_angstrom": {"mean": 1.983, "standard_error": 0.003, "cells": 6}, "formation_energy_ev_per_atom": {"mean": -2.032, "standard_error": 0.012, "cells": 6}, "reuss_lower_bound_on_youngs_modulus_gpa": 90.09, "neighbours": {"In": {"O": {"number": 5.583, "median_distance_angstrom": 2.149}}, "O": {"In": {"number": 1.123, "median_distance_angstrom": 2.149}, "Si": {"number": 0.64, "median_distance_angstrom": 1.636}, "Sn": {"number": 0.274, "median_distance_angstrom": 2.051}, "Zn": {"number": 1.235, "median_distance_angstrom": 1.996}}, "Si": {"O": {"number": 4.018, "median_distance_angstrom": 1.636}}, "Sn": {"O": {"number": 5.765, "median_distance_angstrom": 2.051}}, "Zn": {"O": {"number": 4.333, "median_distance_angstrom": 1.996}}}, "notes_on_the_results": {"remarks": ["HSE06's highest filled and lowest empty levels at Γ, which may be a defect's, lie 3.09, 3.00, 2.60, 2.79 eV apart in the cells. It puts the six levels on each side of the gap 1.22 eV further apart, on average, than r²SCAN does.", "No Tauc gap is given, since the fitted line ends below the cells' lowest transitions.", "The cells' own indices are 1.943, 1.925, 1.965, 1.917, and those cells' mean density is 5.316 g/cm³."]}, "run_times": ["r²SCAN response to a field in our DFT code, 4 runs (100 to 103 atoms): 27 to 36 s each on one H100."]}